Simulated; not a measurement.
{"formula": "Cu2FeI4", "space_group": "I-42m", "property": "refractive index and optical absorption", "method": {"name": "r²SCAN+U+rVV10 by independent particles, moved to HSE06's gap, without excitons, local fields, phonons or spin–orbit coupling", "program": "dft", "known_error": "We have no test on magnets, and in our tests on 54 other crystals with direct gaps over 1.2 eV, it missed the refractive index measured below the gap by 3% on average."}, "notes": ["In a magnet one shift for all transitions is crude, and those within an ion's own shell, which colour many such crystals, are missing. If p, d or f levels of I form a band edge, spin–orbit coupling mixes them, which can brighten a weak or forbidden transition, though not one that parity forbids, and can shrink the spread between polarisations.", "Spin–orbit coupling, which is left out, narrows the band gap by an estimated 0.10 eV, and may move the onsets by as much.", "The onsets share the error of HSE06's gap. In our tests on 44 magnetic insulators of 3d metals, HSE06 missed the measured gap, mostly an edge of absorption, by 0.7 eV on average, and was usually too wide.", "The remaining notes are on the crystal's structure and ground state.", "r²SCAN binds monovalent Cu in halides too weakly against divalent Cu and the metal, by 0.3 to 0.5 eV for each Cu atom in our tests against measurement. So it makes the real CuCl, CuBr and CuI unstable, and halides with less Cu too stable.", "In our tests on five chlorides and bromides, the gap in r²SCAN with a U was up to 1.5 eV too narrow.", "With spin–orbit coupling a gap in r²SCAN+U+rVV10 is usually too narrow, so it needn't be nearer the real one than the gap without.", "r²SCAN+U+rVV10 can choose the wrong magnetic order, or give one to a crystal that really has none."], "caution": "Some of these results are doubtful; see the notes after them.", "structure": {"cell": {"a": 5.995, "c": 11.991}, "sites": [["Cu", "4d", 0, 0.5, 0.25], ["Fe", "2a", 0, 0, 0], ["I", "8i", 0.2412, 0.2412, 0.3748]], "relaxed_in": "r²SCAN+U+rVV10 (U = 2.5 eV on Fe)", "starting_structure": "a calculated one, made by putting other elements into a structure from the Materials Project or the Crystallography Open Database and relaxing it with the learned potential PET-OMat"}, "values": {"refractive_index_at_long_wavelengths": 2.21, "electronic_permittivity": 4.89, "refractive_index_at_589_nm": 2.35, "refractive_index_at_589_nm_by_polarisation": {"across c": 2.34, "along c": 2.39}, "birefringence_at_long_wavelengths": 0.012, "birefringence_at_589_nm": 0.049, "abbe_number": null, "onset_of_direct_absorption_at_1_per_μm_eV": 2.53, "onset_above_band_gap_eV": 0.05, "onset_of_direct_absorption_at_10_per_μm_eV": 2.86, "direct_absorption_at_589_nm_per_μm": 0, "efficiency_of_an_ideal_solar_cell_0.5_μm_thick_by_direct_absorption_percent": 11.4}, "ground_state": {"method": "r²SCAN+U+rVV10", "program": "dft", "energy_above_hull_meV_per_atom": 30, "magnetic_order": "antiferromagnetic"}, "notes_on_the_results": {"notes": ["Every transition is moved up by 1.01 eV, which makes the least direct gap 2.48 eV, as in HSE06. That is also its band gap.", "The transition across r²SCAN+U+rVV10's least direct gap is weak: its Kane energy 2|p|²/m is 0.07 eV, as a mean over polarisations (0.09 across c and 0.02 along c). That is summed over the 2 transitions within about 0.03 eV of the lowest. The first transition at that point whose mean Kane energy is 1 eV or more lies 1.22 eV higher.", "Some polarisation reaches 1 per μm at 2.51 eV, and at 2.73 eV all of them do, a spread of 0.22 eV. By axis, it is first reached at 2.68 eV across c and 2.51 eV along c.", "Up to 9 eV, the mean ε₂, smoothed by 0.1 eV, has peaks of 2.4 at 3.0 eV, 1.5 at 3.9 eV, 4.6 at 6.1 eV and 9.2 at 8.4 eV.", "The mean index rises by 0.2057 from 656 to 486 nm, for an Abbe number of 6.6, which doesn't count, since the crystal absorbs at or near those wavelengths.", "Sunlight (AM1.5G) offers 6.4 mA/cm² above the band gap of 2.48 eV, of which a film 500 nm thick on a mirror, with no reflection at its front, absorbs 5.7. With only the radiative loss of a perfect absorber with that gap, a film's efficiency would be 11.4%.", "The order of its spins splits polarisations that the given structure makes alike, so the spread of the onsets is unsure, and the birefringence may owe something to that order."]}, "run_times": {"this_property": ["HSE06 single point with band energies (14 atoms, 25 k-points, bands at 5 k-points, spin-polarised): 82 s on 16 vCPUs (AMD EPYC).", "r²SCAN+U+rVV10 single point with independent-particle optics (14 atoms, 128 k-points, 64-point k-mesh for the optics, 208 bands, k·p interpolation between the k-points, spin-polarised): 2.7 min on 16 vCPUs (Intel Xeon).", "r²SCAN+U+rVV10 single point with independent-particle optics (14 atoms, 128 k-points, 1 k-point for the optics, 33 empty bands, spin-polarised): 2.0 min on 16 vCPUs (Intel Xeon).", "Together these used 98 vCPU-minutes."]}}